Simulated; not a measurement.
{"formula": "Cu2GeF6", "space_group": "P4_2/mnm", "property": "magnetic ground state among collinear orders", "method": {"name": "r²SCAN", "program": "dft", "known_error": "On oxides and halides that come out as metals without a U in our tests, it told rightly whether a magnet has a net moment or is an antiferromagnet in 25 of 44, and gave moments to 32 of 38 that have no magnetic order. Its competing phases and elements may have used any of our builds. Put on one zero, their energies agreed within 0.13 meV per atom in nine of ten, but about one magnetic run in fifty ended in another state."}, "notes": ["r²SCAN puts Cu's and Ag's filled d levels too high, so such a compound's gap is typically 1 to 2 eV too narrow, and can close."], "structure": {"cell": {"a": 4.971, "c": 9.049}, "sites": [["Cu", "4e", 0, 0, 0.3527], ["Ge", "2a", 0, 0, 0], ["F", "4f", 0.2567, 0.2567, 0], ["F", "8j", 0.3194, 0.3194, 0.3558]], "relaxed_in": "r²SCAN", "starting_structure": "a calculated one from the Alexandria database"}, "values": {"magnetic_order": "none", "kind_of_order_is_decided_in_this_method": true, "net_moment_μB_per_formula_unit": 0.0}, "ground_state": {"method": "r²SCAN", "program": "dft", "energy_above_hull_meV_per_atom": 151}, "notes_on_the_results": {"notes": ["No lower state came from starting with parallel or opposed spins."]}}